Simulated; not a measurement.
{"formula": "Ba3InP", "space_group": "C2/m", "property": "magnetic ground state among collinear orders", "method": {"name": "r²SCAN+rVV10", "program": "dft", "known_error": "On metals with no moment on V to Ni or in an f shell in our tests, it told rightly whether a magnet has a net moment or is an antiferromagnet in 4 of 7, gave moments to 7 of 18 that have no magnetic order, and made weak magnets' moments several times too large. Its competing phases and elements may have used any of our builds. Put on one zero, their energies agreed within 0.13 meV per atom in nine of ten, but about one magnetic run in fifty ended in another state."}, "notes": ["The moments are spins alone, and a site's is that within a sphere whose radius is about 0.4 of its atom's shortest bond.", "A label such as Ba2 counts that element's sites, in the structure's order.", "The polarisation is averaged over about 0.1 eV."], "caution": "Some of these results are doubtful; see the notes after them.", "structure": {"cell": {"a": 14.352, "b": 6.311, "c": 9.628, "beta": 108.86}, "sites": [["Ba", "4i", 0.0853, 0, 0.2344], ["Ba", "4i", 0.1881, 0, 0.6555], ["Ba", "4i", 0.3679, 0, 0.1104], ["In", "4i", 0.4085, 0, 0.534], ["P", "4i", 0.1388, 0, 0.9512]], "relaxed_in": "r²SCAN+rVV10", "starting_structure": "a calculated one from the Alexandria database"}, "values": {"magnetic_order": "ferromagnetic", "kind_of_order_is_decided_in_this_method": false, "net_moment_μB_per_formula_unit": 0.32, "magnetisation_T": 0.018, "site_moments_μB": {"Ba2": 0.03, "In": 0.03}, "spin_polarisation_at_fermi_level_percent": 47, "list_of_orders": [{"order": "parallel spins", "energy_meV_per_magnetic_atom": 0}, {"order": "no moments", "energy_meV_per_magnetic_atom": 3.1}]}, "ground_state": {"method": "r²SCAN+rVV10", "program": "dft", "energy_above_hull_meV_per_atom": 65}, "notes_on_the_results": {"notes": ["By their coarse meshes of k-points, the list's energies can be several meV off.", "The magnetic order is undecided, since no order with opposed spins was tried. The values are for parallel spins. DFT often gives a metal weak moments that the real one lacks, so this one's may not be real.", "This is the lowest state found from two collinear starts. The list's distances and energies, per magnetic atom, are from rougher runs with fewer k-points, on the structure relaxed from parallel spins. With the two compared states relaxed and with the full k-points, the best other state lies 3.7 meV per magnetic atom higher. Most of the moment lies outside the spheres of the atoms that count as magnetic, so these energies aren't couplings between those atoms' spins. The atoms that count as magnetic here are 2/3 of the Ba and all of the In."]}}